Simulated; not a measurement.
{"formula": "GaAl2As3", "space_group": "Cc", "property": "point defect", "of": {"defect": "O on As's site", "site": ["As", "4a", 0.3749, 0.2501, 0.6251]}, "method": {"name": "HSE06 supercell at one k-point, with the atoms held where r²SCAN left them after a search in PBEsol, and corrected for its size", "program": "VASP 6.6.1, with our DFT code for the band gap and the permittivities, and pydefect 0.10.1 for the correction", "known_error": "Twenty donors' levels were 0.13 eV from measured ones on average, but the eight deeper than 0.1 eV were 0.3 off and the worst 1.2."}, "notes": ["Charges from +1 to −1 were calculated, in a supercell of 48 atoms whose images lie 10.6 Å apart. There, at one mean-value k-point, away from Γ, VASP relaxed 13 defect structures with PBEsol, and then, with r²SCAN, the best at each charge that the defect held. A relaxation stops, often at its first step in the second functional, once it is predicted to gain under 4 meV more in the first or 8 meV in the second, and that gain is counted. One that runs out of steps may have up to 50 meV left. The size correction (after Kumagai and Oba) uses a static permittivity of 11.2. Of three sites it is on the one that is lowest at a charge of +1, by 0.07 and 0.32 eV in PBEsol. Its other charges were started only there, and on another site its levels may differ.", "Only the nearest neighbours are listed, so longer bonds may be left out.", "The remaining notes are on the crystal's structure and ground state.", "The gap in r²SCAN is typically 20 to 30% too narrow, by our tests."], "values": {"host_band_gap_eV": 2.08, "stable_charges": [1, -1], "further_charges_may_be_stable": true, "transition_levels": [{"charges": "+1/-1", "above_valence_band_eV": 1.25, "below_conduction_band_eV": 0.82}]}, "structure": {"cell": {"a": 6.948, "b": 12.043, "c": 6.948, "beta": 109.41}, "sites": [["Ga", "4a", 0, 0.0831, 0], ["Al", "4a", 0.0001, 0.2499, 0.4999], ["Al", "4a", 0.4993, 0.0834, 0.4999], ["As", "4a", 0.3745, 0.4166, 0.1248], ["As", "4a", 0.3749, 0.2501, 0.6251], ["As", "4a", 0.3752, 0.0834, 0.125]], "relaxed_in": "r²SCAN", "starting_structure": "a calculated one from the Alexandria database"}, "ground_state": {"method": "r²SCAN", "program": "our DFT code", "energy_above_hull_meV_per_atom": 3, "magnetic_order": "none"}, "notes_on_the_results": {"notes": ["VASP then ran HSE06 on three of the defect's structures and on the perfect cell, with the atoms held. Those are the states that were stable in r²SCAN or might become so, and the hybrid hasn't tested any other charge. The valence-band top is the perfect cell's highest level, moved by r²SCAN's step from its k-point to the true top, and the gap of 2.1 eV is HSE06's by our DFT code.", "As the Fermi level rises through the gap, the defect's charge goes from +1 to −1. (+1/−1) lies 1.25 eV above the valence-band top and 0.82 eV below the conduction-band bottom. It takes more than one electron at once, but there the charge 0 lies 0.06 eV higher, so near that a negative U isn't shown.", "Counting from the valence-band top, the study from r²SCAN's energies, in the same gap, has (+1/−1) at 1.19 eV.", "At a charge of +1, it has 3 Al at 1.92 Å, where As had 1 Ga at 2.46 Å and 3 Al at 2.46 Å (of which 1 Ga is now 3.57 Å away), and lies 0.6 Å off the site. At a charge of −1, it has 3 Al at 1.84 to 1.96 Å, where As had 1 Ga at 2.46 Å and 3 Al at 2.46 Å (of which 1 Ga is now 3.04 Å away), and lies 0.9 Å off the site, and one Al atom has moved 0.9 Å towards the defect's site."]}, "run_times": {"this_property": ["Our DFT code, r²SCAN single point (12 atoms, 36 k-points): 12 s on 4 vCPUs (AMD EPYC).", "Our DFT code, HSE06 single point with band energies (12 atoms, 36 k-points, bands at 1 k-point): 69 s on 16 vCPUs (AMD EPYC).", "Our DFT code, r²SCAN single point with band energies (12 atoms, 80 k-points, bands at 4 k-points): 15 s on 4 vCPUs (AMD EPYC).", "Our DFT code, r²SCAN DFPT Γ-point phonons, permittivity and Born charges with their ground state (12 atoms, 4×4×4 k-mesh, 6×6×6 k-mesh for the density and further k-points of its own for the field's response): 83 s on 16 vCPUs (AMD EPYC).", "pydefect, finite-size charge corrections, 14 runs: 2 s each on 4 vCPUs, summing to 28 s.", "Its runs, timed or not, include those on the perfect crystal, and the semilocal search for the defect's structures."]}}